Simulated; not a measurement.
{"formula": "BaAu2SnS4", "space_group": "C222_1", "property": "band gap under pressure", "method": {"name": "r²SCAN+rVV10, from cells of slightly less and more volume with the shape and atoms relaxed, at 0 K", "program": "dft", "known_error": "In our tests of r²SCAN on nine mostly stiff crystals without moments, the gap's dE/d ln V was on average 1.0 eV from the measured one and its dE/dP 7 meV per GPa, though a soft crystal's error per GPa can be many times that."}, "notes": ["The slopes leave out spin–orbit coupling, which can change them."], "caution": "The crystal's structure or ground state is in some doubt; see the notes after the results.", "structure": {"cell": {"a": 6.709, "b": 10.991, "c": 10.955}, "sites": [["Ba", "4b", 0, 0.2201, 0.25], ["Au", "8c", 0.003, 0.0932, 0.5971], ["Sn", "4a", 0.499, 0, 0], ["S", "8c", 0.2152, 0.3222, 0.0055], ["S", "8c", 0.2137, 0.4885, 0.3202]], "relaxed_in": "r²SCAN+rVV10", "starting_structure": "a calculated one from the Open Quantum Materials Database"}, "values": {"gap_slope_with_pressure_meV_per_GPa": -134, "gap_slope_with_log_volume_eV": 4.62, "least_direct_gap_slope_with_log_volume_eV": 3.39, "hydrostatic_bulk_modulus_GPa": 34.4}, "ground_state": {"method": "r²SCAN+rVV10", "program": "dft", "energy_above_hull_meV_per_atom": 0, "band_gap_eV": 0.97, "band_gap_with_spin_orbit_eV": 0.89, "magnetic_order": "none"}, "notes_on_the_results": {"notes": ["With 2% less and more volume (steps of 0.02 in ln V), and the shape and atoms relaxed, the pressure changes by +0.72 and −0.65 GPa, which is a bulk modulus of 34.4 GPa. Each 1% of volume changes a by −0.02%, b by 0.51% and c by 0.51%.", "The r²SCAN+rVV10 gap changes by −95 meV when squeezed and by +90 meV when stretched, so dE/d ln V is 4.62 eV and dE/dP is −134.2 meV per GPa.", "The least direct gap changes by −68 meV when squeezed and by +68 meV when stretched, so its dE/d ln V is 3.39 eV and its dE/dP is −98.6 meV per GPa.", "The remaining notes are on the crystal's structure and ground state.", "At its size, the gap in r²SCAN+rVV10 is typically 20 to 40% too narrow, by our tests, and can be under half the real one."]}, "run_times": {"this_property": ["r²SCAN+rVV10 relaxation in a fixed cell, 6 runs (16 atoms, 108 k-points): from 15 s (1 step) to 42 s (4 steps) on 16 vCPUs (AMD EPYC), summing to 2.8 min.", "r²SCAN+rVV10 single point with band energies, 3 runs (16 atoms, bands at 23 k-points): from 11 s (24 k-points) to 13 s (75 k-points) on 16 vCPUs (AMD EPYC), summing to 37 s.", "Together these used 55 vCPU-minutes."]}}